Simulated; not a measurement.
{"formula": "C12H22Br2", "space_group": "C2/c", "property": "effective masses", "method": {"name": "r²SCAN+rVV10 without spin–orbit coupling or phonons, as the bare bands' conductivity masses, averaged over each edge's carriers at 300 K", "program": "The DFT code and BoltzTraP2 26.3.1", "known_error": "We have no test on crystals of molecules, whose masses depend strongly on the functional, and whose real carriers often hop as small polarons."}, "notes": ["A carrier's mass is the harmonic mean over directions.", "The distance to the next band is the least at one k-point, among the states within 0.1 eV of the edge.", "The remaining notes are on the crystal's structure and ground state.", "In a crystal of molecules, the gap in r²SCAN+rVV10 was typically 35 to 45% narrower than by G₀W₀ in our tests."], "structure": {"cell": {"a": 15.582, "b": 7.186, "c": 10.995, "beta": 93.26}, "sites": [["C", "8f", 0.0866, 0.1361, 0.1497], ["C", "8f", 0.143, 0.0709, 0.4949], ["C", "8f", 0.1555, 0.4169, 0.0138], ["C", "8f", 0.1695, 0.0804, 0.0888], ["C", "8f", 0.2105, 0.2488, 0.0239], ["C", "8f", 0.2274, -0.0041, 0.1931], ["H", "8f", 0.0379, 0.1955, 0.0861], ["H", "8f", 0.0595, 0.0102, 0.1878], ["H", "8f", 0.099, 0.2338, 0.2249], ["H", "8f", 0.0975, 0.0154, 0.425], ["H", "8f", 0.1114, 0.1851, 0.5407], ["H", "8f", 0.1171, 0.441, 0.0915], ["H", "8f", 0.1887, 0.4574, 0.4913], ["H", "8f", 0.1878, 0.093, 0.7478], ["H", "8f", 0.1975, 0.1272, 0.4488], ["H", "8f", 0.22, 0.4106, 0.3362], ["H", "8f", 0.2447, 0.3956, 0.7475], ["Br", "8f", 0.0646, 0.3936, 0.8762]], "relaxed_in": "r²SCAN+rVV10", "starting_structure": "a measured one from the Crystallography Open Database"}, "values": {"electron_mass_mₑ": 0.76, "electron_masses_by_direction_mₑ": {"at 3° from [101]": 0.27, "at 22° from [10−1]": 6.0, "along b": 9.8}, "electron_density_of_states_mass_mₑ": 2.1, "effective_density_of_conduction_states_at_300_K_per_cm3": 7.8e+19, "conduction_bottom_at": "Γ", "distance_to_the_next_conduction_band_eV": 0.67, "hole_mass_mₑ": 1.3, "hole_masses_by_direction_mₑ": {"at 4° from [101]": 0.57, "at 24° from [10−1]": 2.6, "along b": 7.4}, "hole_density_of_states_mass_mₑ": 2.1, "effective_density_of_valence_states_at_300_K_per_cm3": 7.5e+19, "valence_top_at": "Γ", "distance_to_the_next_valence_band_eV": 0.25}, "ground_state": {"method": "r²SCAN+rVV10", "program": "dft", "energy_above_hull_meV_per_atom": 82, "magnetic_order": "none"}, "notes_on_the_results": {"notes": ["The remaining notes are on the crystal's structure and ground state.", "Its volume ends 5% smaller than in the measured structure from which it began. The calculation leaves out thermal and zero-point expansion."]}, "run_times": {"this_property": ["r²SCAN+rVV10 single point with band energies, 6 runs (72 atoms, 24 k-points): from 14 s (bands at 32 k-points) to 64 s (bands at 320 k-points) on 16 vCPUs (AMD EPYC), summing to 3.9 min.", "BoltzTraP2, band interpolation and Boltzmann transport (72 atoms, 4 bands, 750 irreducible k-points): 19 s on 4 vCPUs (AMD EPYC).", "Together these used 64 vCPU-minutes."]}}